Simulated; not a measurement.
{"formula": "CsTlNpSe3", "space_group": "P2_1/m", "property": "Mössbauer parameters", "of": {"nucleus": "237Np"}, "method": {"name": "r²SCAN+rVV10", "program": "dft", "known_error": "In our tests its isomer shifts missed 6 measured ones by 6 mm/s on average, of a range of 92."}, "notes": ["The parameters are for atoms at rest. They are calculated with harder PAW data than usual. Velocities are for the γ ray of 59.54 keV. The coupling is eQVzz, for the ground level's tabulated quadrupole moment Q of +3886 mb (Stone, IAEA, INDC(NDS)-0833, 2021).", "The isomer shift is against NpAl₂, from the density at the nucleus by a straight line that is fitted to the measured shifts of 6 sites. So few sites, of which only one is in a metal, make the known error itself unsure. The one of Np(VI) was missed by 16 mm/s when it was left out of the fit. We haven't compared this nucleus's calculated couplings with measured ones.", "Spin–orbit coupling is left out, which can move the gradients at and beside Tl and Np. In our tests it moved some heavy elements' by next to nothing, and Bi's in Bi₂Se₃ by over half.", "The gradients are those of the magnetic state, whose order, uneven filling of the orbitals or slight distortion can give a site a gradient or an asymmetry that the structure's symmetry forbids.", "The remaining notes are on the crystal's structure and ground state.", "A partly filled 5f shell has several states in r²SCAN, and a calculation can end in one that is up to 0.1 eV per atom above the lowest, with another gap and another ranking of the magnetic orders.", "The ground state's moments on neptunium are the spins alone, without the orbital moments that spin–orbit coupling brings. The real moments on neptunium, and their order, may be quite different, or they may vanish.", "r²SCAN puts the filled 5f levels of neptunium too high and the empty ones too low, so the real gap may be much wider than r²SCAN's.", "r²SCAN+rVV10 can choose the wrong magnetic order, or give one to a crystal that really has none."], "caution": "The crystal's structure or ground state is in some doubt; see the notes after the results.", "values": {"sites": {"Np": {"isomer_shift_mm_per_s": 0, "quadrupole_coupling_mm_per_s": null}}}, "structure": {"cell": {"a": 8.942, "b": 4.282, "c": 10.433, "beta": 97.1}, "sites": [["Cs", "2e", 0.0899, 0.25, 0.1854], ["Tl", "2e", 0.752, 0.25, 0.5054], ["Np", "2e", 0.4134, 0.25, 0.8276], ["Se", "2e", 0.1489, 0.25, 0.6701], ["Se", "2e", 0.4758, 0.25, 0.3107], ["Se", "2e", 0.6859, 0.25, 0.0121]], "relaxed_in": "r²SCAN+rVV10", "starting_structure": "a calculated one from the Alexandria database"}, "ground_state": {"method": "r²SCAN+rVV10", "program": "dft", "energy_above_hull_meV_per_atom": 0, "magnetic_order": "antiferromagnetic", "kind_of_order_is_decided_in_this_method": false}, "notes_on_the_results": {"notes": ["At Np the calculation gives a quadrupole coupling eQVzz of +21.59 mm/s, from Vzz = +11.0 at 77° to its shortest bond (to Se) and η = 0.26, with Vzz in 10²¹ V/m².", "No quadrupole coupling is given as a value, since the f shell may be partly filled, and this calculation can't be relied on for which of its orbitals are filled.", "No hyperfine field is given, since at Np it usually comes mostly from the 5f electrons' orbital moment, which needs spin–orbit coupling.", "The remaining notes are on the crystal's structure and ground state.", "The magnetic order is undecided, since the lowest states are too close to rank with confidence.", "The gap depends on the order: in r²SCAN+rVV10 and on the same k-points, another state, with a net moment of 0.8 μB per formula unit, has a gap that is 0.08 eV narrower."]}, "run_times": {"this_property": ["r²SCAN+rVV10 single point with electric field gradients (24 atoms, 64 k-points, spin-polarised, 800 eV cutoff): 24 min on 32 vCPUs (Intel Xeon)."]}}